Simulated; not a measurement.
{"formula": "Cs2Cd3Te4", "space_group": "Ibam", "property": "relaxed structure and ground state", "method": {"name": "r²SCAN+rVV10", "program": "dft", "spin_orbit_shift_from": {"band gap": "r²SCAN+rVV10+SOC", "formation energy": "r²SCAN+rVV10+SOC"}, "in_general": "The crystal is relaxed with density functional theory in a plane-wave PAW code, using r²SCAN+rVV10, with spin. That is r²SCAN, a meta-GGA functional, with the nonlocal rVV10 term for dispersion forces. DFT starts from a learned potential's guess (PET-MAD or PET-OMat) where that lies near the starting structure, and from the starting structure too where the guess goes far. A few collinear magnetic orders are tried wherever a moment survives, and the relaxation keeps the starting symmetry unless such an order lowers it. All this is at 0 K, for perfectly ordered crystals, without zero-point energy, spin–orbit coupling or a Hubbard U."}, "caution": "Some of these results are doubtful; see the notes after them.", "values": {"volume_Å3_per_atom": 37.93, "density_g_per_cm3": 5.42, "formation_energy_eV_per_atom": -0.872, "cohesive_energy_eV_per_atom": 2.6, "band_gap_eV": 2.17, "least_direct_gap_eV": 2.17, "formation_energy_with_spin_orbit_eV_per_atom": -0.866, "band_gap_with_spin_orbit_eV": 1.95, "magnetic_order": "none"}, "structure": {"cell": {"a": 6.716, "b": 13.124, "c": 15.493}, "sites": [["Cs", "8j", 0.2309, 0.3779, 0], ["Cd", "4a", 0, 0, 0.25], ["Cd", "8g", 0, 0.2719, 0.25], ["Te", "16k", 0.2267, 0.8699, 0.3595]], "relaxed_in": "r²SCAN+rVV10", "starting_structure": "a measured one from the Crystallography Open Database", "before_relaxation": {"space_group": "Ibam", "cell": {"a": 6.667, "b": 13.01, "c": 15.39}, "sites": [["Cs", "8j", 0.2312, 0.378, 0], ["Cd", "4a", 0, 0, 0.25], ["Cd", "8g", 0, 0.2719, 0.25], ["Te", "16k", 0.2264, 0.8697, 0.3593]]}}, "measured": ["Measured at an unlisted temperature: a = 6.667 Å, b = 13.010 Å and c = 15.390 Å (Narducci and Ibers, Journal of Alloys and Compounds 306, 170, 2000; COD 1521662). The relaxed volume is 2.3% larger. In the measured cell, the relaxed fractional coordinates put every atom within 0.01 Å of its measured place."], "notes_on_the_results": {"notes": ["Relaxed Cs₂Cd₃Te₄: space group Ibam, 18 atoms in the primitive cell, 37.93 Å³ per atom, 5.42 g/cm³", "Neighbours: Cs has 8 Te at 3.91 to 4.03 Å [CsTe₈ cube]. Cd1 has 4 Te at 2.85 Å [CdTe₄ tetrahedron, angles 106 to 115°]. Cd2 has 4 Te (2 at 2.81 and 2 at 2.94 Å) and 2 Cd at 3.41 Å [CdTe₄ tetrahedron, angles 102 to 126°]. Te has 3 Cd (1 at 2.81, 1 at 2.85 and 1 at 2.94 Å) and 4 Cs at 3.91 to 4.03 Å.", "Formation energy: −0.872 eV per atom, from bcc Cs (space group Im-3m), hcp Cd (space group P6_3/mmc) and trigonal Te (space group P3_121).", "Magnetism: no moments survive from a start with parallel spins.", "Band gap (r²SCAN+rVV10): 2.17 eV, direct, at Γ.", "Band gap in r²SCAN+rVV10, with spin–orbit coupling: 1.95 eV, against 2.17 eV without it. The edges weren't searched for, so the gap with it may be narrower. With it the gap is direct, or nearly so.", "In r²SCAN+rVV10 the coupling raises the formation energy by 0.006 eV per atom, to −0.866."], "on_the_method": {"caveats": ["The edges weren't searched for, so the gap with spin–orbit coupling may be narrower. With it the gap is direct, or nearly so."]}}, "run_times": {"this_calculation": ["r²SCAN+rVV10 single point, 2 runs (18 atoms): 18 s (12 k-points) and 29 s (24 k-points, spin-polarised) on 4 vCPUs.", "r²SCAN+rVV10 relaxation (18 atoms, 24 k-points, 5 steps): 52 s on 4 vCPUs (Intel Xeon 6975P-C).", "r²SCAN+rVV10 relaxation (18 atoms, 72 k-points, 2 steps): 15 s on 16 vCPUs (Intel Xeon).", "r²SCAN+rVV10 single point with band energies, 2 runs (18 atoms, 24 k-points): 28 s (bands at 29 k-points) and 34 s (bands at 4 k-points) on 4 vCPUs.", "r²SCAN+rVV10+SOC single point with band energies (18 atoms, 12 k-points, bands at 8 k-points): 45 s on 4 vCPUs (Intel Xeon 6975P-C).", "Together these used 18 vCPU-minutes."]}}